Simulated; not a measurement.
{"formula": "Ba2Cu3O6", "space_group": "Fmmm", "property": "relaxed structure and formation energy", "method": {"name": "r²SCAN", "program": "dft", "known_error": "On oxides and halides in our tests, it missed measured formation enthalpies by 0.07 eV per atom and volumes by 1% on average. Its competing phases and elements may have used any of our builds. Put on one zero, their energies agreed within 0.13 meV per atom in nine of ten, but about one magnetic run in fifty ended in another state."}, "notes": ["A learned potential took the relaxation's first steps, and DFT finished it. No distortion of lower symmetry was looked for, except any that an order of spins or orbitals brings, so the crystal may be unstable against one.", "The hull is built from a list of measured and predicted phases of these elements, in the same method. Most of those were relaxed by a learned potential and then loosely by DFT, which in a few left the potential's cell as it was.", "In our tests the cohesive energies of 22 transition metals missed by 0.4 eV per atom on average, and a compound carries its elements' errors in proportion.", "The states at the Fermi level are averaged over about 0.1 eV.", "A label such as Ba1 counts that element's sites, in the structure's order.", "The formation energy is relative to bcc Ba, fcc Cu and O₂ molecules.", "The relaxed crystal is itself among the listed phases, one from the Materials Project.", "Without a U, r²SCAN can turn an insulating oxide or halide with moments into a metal.", "r²SCAN can give a metal moments that are too large, or that the real one lacks, and can choose the wrong order."], "structure": {"cell": {"a": 8.234, "b": 11.226, "c": 14.542}, "sites": [["Ba", "8f", 0.25, 0.25, 0.25], ["Ba", "8h", 0, 0.2332, 0], ["Cu", "8g", 0.3056, 0, 0], ["Cu", "16n", 0.1519, 0, 0.1484], ["O", "16m", 0, 0.1157, 0.1844], ["O", "32p", 0.2149, 0.1124, 0.4099]], "relaxed_in": "r²SCAN", "before_relaxation": {"source": "a calculated one from the Materials Project", "space_group": "Fmmm", "cell": {"a": 8.343, "b": 11.334, "c": 14.763}, "sites": [["Ba", "8f", 0.25, 0.25, 0.25], ["Ba", "8h", 0, 0.2328, 0], ["Cu", "8g", 0.3077, 0, 0], ["Cu", "16n", 0.1521, 0, 0.148], ["O", "16m", 0, 0.1158, 0.1835], ["O", "32p", 0.216, 0.1133, 0.4092]]}}, "values": {"formation_energy_eV_per_atom": -1.541, "energy_above_hull_meV_per_atom": 67, "cohesive_energy_eV_per_atom": 4.52, "band_gap_eV": 0.0, "states_at_fermi_level_per_eV_per_atom": 0.57, "unenhanced_sommerfeld_coefficient_mJ_per_K2_per_mol_of_atoms": 1.33, "density_g_per_cm3": 5.55, "volume_Å3_per_atom": 15.27, "magnetic_order": "ferromagnetic", "kind_of_order_is_decided_in_this_method": true, "net_moment_μB_per_formula_unit": 1.0, "dimensions_of_bonding": 3, "is_polar": false, "nearest_neighbours_Å": {"Cu–O": 1.83, "Ba–O": 2.72}, "neighbours": {"Ba1": "8 O (4 at 2.72 and 4 at 2.81 Å)", "Ba2": "10 O (4 at 2.80, 2 at 2.99 and 4 at 3.01 Å)", "Cu1": "4 O at 1.83 Å and 2 Cu at 2.50 Å [CuO₄ square]", "Cu2": "4 O (2 at 1.87 and 2 at 1.88 Å) and 2 Cu at 2.50 Å [CuO₄ square, angles 85 to 93°]", "O1": "2 Cu at 1.88 Å (84° apart) and 3 Ba (2 at 2.72 and 1 at 2.99 Å)", "O2": "2 Cu at 1.83 and 1.87 Å (85° apart) and 3 Ba (1 at 2.80, 1 at 2.81 and 1 at 3.01 Å)"}, "shortest_distances_of_other_pairs_Å": {"Ba–Cu": 3.27}, "lowest_mixture_of_other_formulas": [{"formula": "BaCu2O4", "space_group": "Cmmm", "share_of_atoms": 0.636, "formation_energy_eV_per_atom": -1.446, "structure_is_from": "our own calculations"}, {"formula": "BaCuO2", "space_group": "Cmcm", "share_of_atoms": 0.364, "formation_energy_eV_per_atom": -1.864, "structure_is_from": "the Materials Project"}], "energy_above_that_mixture_meV_per_atom": 57}, "notes_on_the_results": {"notes": ["Through its 8 O, Ba1 shares faces with 4 Ba, edges with 2 Ba and 4 Cu, and corners with 8 Cu. Through its 10 O, Ba2 shares faces with 6 Ba, edges with 8 Cu, and corners with 4 Cu. Through its 4 O, each Cu shares edges with 4 Ba and 2 Cu, and corners with 4 Ba.", "The crystal lies 67 meV per atom above another structure of this formula, one from the Materials Project in space group P2/m. That structure has a formation energy of −1.609 eV per atom and 15.7 Å³ per atom, and is listed with 44 atoms in its primitive cell. On its own mesh of k-points, that structure's gap is 0.2 eV in r²SCAN (a full calculation may find another magnetic order, and a gap that differs by about 1 eV).", "Its Fermi level lies about 0.2 eV above a gap of about 0.9 eV, with 2 electrons between them for every 22 atoms."]}, "run_times": {"relaxation_and_ground_state": ["The learned potential PET-MAD, first guess at the structure, which DFT may not use (22 atoms): 11 s on 4 vCPUs (AMD EPYC).", "r²SCAN single point, 2 runs (22 atoms): 15 s (75 k-points, light settings) and 25 s (32 k-points, spin-polarised) on 4 vCPUs (AMD EPYC).", "r²SCAN single point, 15 runs (spin-polarised): from 9 s (22 atoms, 75 k-points, light settings) to 3.3 min (88 atoms, 32 k-points, light settings) on 16 vCPUs (AMD EPYC), summing to 7.6 min.", "r²SCAN relaxation (22 atoms, 128 k-points, spin-polarised, 9 steps): 67 s on 16 vCPUs (AMD EPYC).", "r²SCAN single point with band energies, 3 runs (22 atoms, 288 k-points, spin-polarised): from 29 s (bands at 49 k-points) to 60 s (bands at 111 k-points) on 16 vCPUs (AMD EPYC), summing to 2.0 min.", "Together these used 2.9 vCPU-hours."]}}